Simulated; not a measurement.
{"step": "SiH3Cl* → SiH3* + Cl*", "covered_by": "Cl*, 10 in the cell, or 8.5 a nm²", "face": "CoSi(100)", "about": "Part of a network of reactions for the thermal atomic layer deposition of CoSi on itself. The slab was cut from the crystal at rev-vdW-DF2's lattice (a = 4.419 Å), and is 7.5 Å thick, with its lowest 50% of atoms held and Co and Si outermost. In rev-vdW-DF2 it had the lowest surface energy, by only 1 to 3%, of 29 endings of 6 low-index faces that aren't polar, each in its smallest cell, at chemical potentials midway between those of the film's equilibria with its two neighbouring solids. In rev-vdW-DF2's tests of this slab with Cl, CO and an adatom, a finer k-mesh than the energies' moved an energy of adsorption by up to 0.008 eV (0.5%), a wider cell (where the site was the same) by 0.005 eV (0.3%), and more held layers by 0.01 eV (0.7%), where the percentages are of those energies' mean size. The clean slab has no moment in rev-vdW-DF2, but r²SCAN+rVV10 has a magnetic state that is 20 meV an atom lower, which isn't used.", "method": "Plane-wave PAW DFT in our DFT code. rev-vdW-DF2 made the structures and vibrations, from starts that learned potentials proposed, and r²SCAN+rVV10, optB88-vdW and RPBE are single points on those structures. optB88-vdW is close kin to rev-vdW-DF2, so their agreement shows little. RPBE has no dispersion, so it binds large fragments too weakly, to the slab and to each other. A star marks what is adsorbed. Energies are electronic, with no zero-point energy unless they say so. PET-MAD ran with D3 dispersion. The slab is Co48Si48, with its lowest 48 atoms held, in a cell of 1.17 nm² by 27.5 Å, with a dipole correction. Its k-mesh is 2×2 shifted for structures and 3×3 for energies, which are extrapolated from a Gaussian smearing of 0.2 eV. Each energy had a search for lower electronic states. rev-vdW-DF2's also tested for a magnet, and the other methods have spin only where it found one. In a bond or a structure the slab's atoms are marked (s) and the layer's (l), and z is from the slab's highest atom under the layer alone. Atoms count as bonded within 1.22 times the sum of their covalent radii plus 0.1 Å, and hollows of different stacking aren't told apart. Wavenumbers are with the slab held still, so by the reduced mass the stretch of a bond to one of its atoms is too low, by up to about half where that atom is much the lighter. The layer is held still too, so the stretch of a heavy atom's bond to one of its light atoms can be several times too low. The layer's copies are spectators, and whatever the equation names is added to them. Every structure has that same count, which stay whole on the slab but are arranged anew, and its energy is taken against the layer alone, as its own search arranged it, which needn't be the lowest way. What is added can squeeze the spectators into the rest of a small cell, which can cost more than on a wide face at this coverage. Only a metal atom that is added, bare or in a complex, may bond to spectators, and not if one of its ligands is their like. Any other bond to one counts as another species, and so as another step. Whether such a layer would form, or last at a process's temperature, isn't tested here. Each reactant and product is at its lowest found, in a cell of its own with the whole layer. But SiH3Cl* was sought by landing the free molecule, so a lower form may lie behind a barrier. A path may pass through such a form, and the values still count from the given one.", "the_layer_alone_in_rev-vdW-DF2": {"copies_by_their_bonds": {"Cl to 1 Co and 1 Si": 8, "Cl to 1 Si": 2}, "it_rebuilds_the_face": "It moves atoms of the slab by up to about 1.1 Å."}, "search": "The learned potential PET-MAD began 18 scans and 40 guesses with the bonds half made, tried tops in 112 further arrangements of the spectators, and refined the lowest. DFT tried 2 of its lowest paths, and a lower one may exist. Moves between sites, of the spectators too, are taken to be faster than the step.", "known_errors": ["Against 15 barriers of small molecules on Ru, Rh, Ir and NiAl, derived from measurements (three are those of functionals that match molecular beams, one of them RPBE), the mean absolute error was 0.41 eV (46% of the mean size) in rev-vdW-DF2, 0.50 (55%) in r²SCAN+rVV10, 0.35 (39%) in optB88-vdW and 0.16 (18%) in RPBE. On average rev-vdW-DF2 put the 7 from the gas 0.56 eV (77%) too low, the 5 splittings on the surface 0.29 eV (31%) too low and the 3 recombinations 0.28 eV (22%) too high. In rev-vdW-DF2, 29 differences between them of over 0.2 eV (0.87 on average) were 58% off, and 86% had the right sign. So rev-vdW-DF2 missed our pass mark (0.2 eV and 25%, with differences under 50% off and 85% right in sign). RPBE met it. Trends between faces are barely tested. No measured case had a halogen, a precursor or a large ligand, or was on Mo or a silicide.", "That check is of clean faces. Among spectators only two values were checked, water's binding among O on Ru and CO's barrier to burning among O on Rh (with 0.44 of a layer, against the measured 0.5), and the mean absolute error was 0.18 eV (20% of the mean size) in rev-vdW-DF2, 0.33 (37%) in r²SCAN+rVV10, 0.18 (21%) in optB88-vdW and 0.27 (30%) in RPBE. These are too few for a pass.", "A lower arrangement may exist. A fragment that is no step's reactant has seldom had such a start.", "Of 161 random states and tops on covered faces, a search twice as long from another seed found one lower by over 0.1 eV for 29 (18%), by 1.12 eV at most, and only a higher one for 25. It found one for 1 of the 2 that had none.", "In 14 random cases with no spin in the narrower cells, VASP's r²SCAN+rVV10 gave the saddles' heights over their two ends within 0.008 eV of this program's on average (1.0% of their mean size), and 0.04 eV at worst."], "outcome": "The top is a saddle that was converged on DFT's forces, with a negative curvature along its mode. DFT relaxations from its two sides gave the structures before and after it. Those could stop at 0.05 eV/Å, so either may be a shelf and no true minimum.", "top_above_the_reactants_eV": {"covered": {"r²SCAN+rVV10": 3.39, "optB88-vdW": 3.68, "RPBE": 4.69}, "clean": {"rev-vdW-DF2": 0.4, "r²SCAN+rVV10": 0.44, "optB88-vdW": 0.38, "RPBE": 0.38}}, "top_above_the_free_molecule_eV": {"covered": {"r²SCAN+rVV10": 3.11, "optB88-vdW": 3.31, "RPBE": 4.83, "signs": "agree"}, "clean": {"rev-vdW-DF2": -1.17, "r²SCAN+rVV10": -1.34, "optB88-vdW": -1.11, "RPBE": -0.36}}, "top_above_the_products_eV": {"covered": {"r²SCAN+rVV10": 2.25, "optB88-vdW": 2.23, "RPBE": 2.21}, "clean": {"rev-vdW-DF2": 0.45, "r²SCAN+rVV10": 0.59, "optB88-vdW": 0.34, "RPBE": 0.42}}, "reaction_energy_eV": {"covered": {"rev-vdW-DF2": 1.18, "r²SCAN+rVV10": 1.14, "optB88-vdW": 1.45, "RPBE": 2.49, "range": "1.35 eV, 86% of their mean size (0.31 eV without RPBE)", "signs": "agree"}, "clean": {"rev-vdW-DF2": -0.06, "r²SCAN+rVV10": -0.15, "optB88-vdW": 0.04, "RPBE": -0.04}}, "rise_of_the_top_from_the_clean_face_eV": {"r²SCAN+rVV10": 4.45, "optB88-vdW": 4.42, "RPBE": 5.18, "signs": "agree"}, "rates": {"about": "By transition-state theory, at kT/h over the highest in free energy of the top and the two sides, with no tunnelling, diffusion or count of equivalent paths. Where two fragments meet, a constant is per site, and is to be multiplied by both coverages. The adsorbate's atoms vibrate harmonically on a rigid slab, with imaginary modes and those under 50 cm⁻¹ raised to that, which understates the entropy of what is loosely bound. They leave out the layer's own vibrations and the entropy of its arrangements.", "°C": [200, 300, 400], "forward": {"rev-vdW-DF2_zero_point_change_to_the_top_eV": 0.01, "rev-vdW-DF2_prefactor_over_the_top_at_300_°C_per_s": "1.8e+10", "log10_rate_constant_per_s": {"rev-vdW-DF2": [-24.4, -18.4, -14.2], "r²SCAN+rVV10": [-25.9, -19.6, -15.2], "optB88-vdW": [-29.0, -22.2, -17.4], "RPBE": [-39.8, -31.1, -24.9], "range": [15.4, 12.7, 10.7], "range_without_RPBE": [4.6, 3.8, 3.2]}}, "backward": {"rev-vdW-DF2_zero_point_change_to_the_top_eV": -0.01, "rev-vdW-DF2_prefactor_over_the_top_at_300_°C_per_s": "1.1e+13", "log10_rate_constant_per_s": {"rev-vdW-DF2": [-9.0, -5.1, -2.4], "r²SCAN+rVV10": [-10.8, -6.6, -3.6], "optB88-vdW": [-10.6, -6.4, -3.5], "RPBE": [-10.4, -6.2, -3.3], "range": [1.8, 1.5, 1.2], "range_without_RPBE": [1.8, 1.5, 1.2]}}, "from_the_gas": {"about": "Of an ideal gas that is trapped at every collision, and then either leaves or takes this step, on 15 sites a nm². It assumes a free way to where the path begins, which may be a ready hole in the layer, so the real chance may be orders of magnitude lower.", "collisions_per_site_and_s_at_10_Pa": [9900.0, 9000.0, 8300.0], "log10_chance_per_collision_if_the_way_in_is_free": {"rev-vdW-DF2": [-36.8, -31.1, -27.1], "r²SCAN+rVV10": [-38.3, -32.3, -28.1], "optB88-vdW": [-40.4, -34.1, -29.6], "RPBE": [-56.6, -47.4, -41.0], "range": [19.8, 16.3, 13.9], "range_without_RPBE": [3.6, 3.0, 2.5]}}}, "in_rev-vdW-DF2": {"apart": {"SiH3Cl*": "it lies clear of the slab", "Cl*": "Cl to 1 Co and 1 Si", "SiH3*": "Si to 2 Co and 3 Si; H to 1 Co"}, "along_the_path": {"before": {"eV_against_the_top_on_the_structures_mesh": -2.84, "parting_Si1–Cl5_Å": 2.07, "bonded": "it lies clear of the slab"}, "top": {"eV_against_the_top_on_the_structures_mesh": 0.0, "parting_Si1–Cl5_Å": 2.7, "bonded": "Si to 1 Co and 1 Si; Cl to 1 Co"}, "after": {"eV_against_the_top_on_the_structures_mesh": -1.24, "parting_Si1–Cl5_Å": 3.65, "bonded": "Si to 1 Co and 1 Si; Cl to 1 Co and 1 Si"}}, "at_the_top": {"bonds_to_the_slab_Å": {"Si1–Co(s)": [2.44], "Si1–Si(s)": [2.79], "Cl5–Co(s)": [2.31]}, "own_bonds_Å": {"Si1–H2": 1.51, "Si1–H3": 1.49, "Si1–H4": 1.48, "Si1–Cl5": 2.7}, "bader_charge_e": -0.19, "bader_charges_e": {"Si1": 2.14, "H2": -0.64, "H3": -0.62, "H4": -0.61, "Cl5": -0.46}, "work_function_eV": {"the_layer_alone": 5.66, "with_it": 5.95}, "wavenumbers_cm-1": "57 136 156 179 214 248 378 562 581 854 908 950 2042 2170 2221", "to_the_nearest_spectators_Å": ["Cl5–Cl(l) 2.93", "Cl5–Cl(l) 3.17", "Cl5–Cl(l) 3.25"], "structure_Å": "Si1 0.00 0.00 1.61; H2 0.78 -1.29 1.54; H3 -1.00 -0.18 2.69; H4 0.99 1.06 1.90; Cl5 -1.27 2.32 1.06; Si(s) -0.36 -1.65 -0.61; Co(s) -1.28 0.53 -0.41; Cl(l) -3.11 0.04 0.97; Cl(l) -1.28 5.49 1.08; Cl(l) 1.67 3.64 1.36"}}, "notes": ["SiH3Cl* is bound differently on the clean face (Si to 1 Co; H to 1 Co; Cl to 1 Co), so the two faces' values are of unlike states.", "In RPBE the reactant lies above the free molecule at this structure, so barriers and rates from that state mean little there."], "doubts": ["Some of these results are doubtful; see the notes after them."], "notes_on_the_results": {"doubts": ["SiH3Cl*, with the layer, moves an atom of the slab by about 1.15 Å, so it doesn't simply lie on the face as that was cut.", "In rev-vdW-DF2 1 of 5 starts of SiH3Cl* didn't stay as they were. The lowest of those became SiH2Cl* + H*, 0.50 eV above the given state, which may be short-lived.", "On PET-MAD 18 of 40 starts of SiH3Cl* on the clean face broke up, so it may split as it lands. Its state is only the lowest that stayed whole.", "Cl*, with the layer, moves an atom of the slab by about 1.21 Å, so it doesn't simply lie on the face as that was cut.", "SiH3*, with the layer, moves an atom of the slab by about 1.15 Å, so it doesn't simply lie on the face as that was cut.", "On a rigid slab the saddle has no imaginary mode, so its lowest one is left out of the rates."]}, "run_times": ["a search for a fragment's layers with the learned potential PET-MAD (114 atoms): 3,923 s on 16 vCPUs (AMD EPYC).", "anneals by molecular dynamics, and relaxations with a learned potential, and not DFT (106 atoms): 85 s on one shared H100.", "relaxations with a learned potential, and not DFT (106 atoms): 1 s on one shared H100.", "rev-vdW-DF2 relaxation of a slab in our DFT code, 5 runs (106 atoms): 100 to 150 s each on 16 vCPUs (AMD EPYC, Intel Xeon).", "rev-vdW-DF2 single point on a slab in our DFT code, with a search for lower electronic states, 4 runs (106 to 111 atoms): 41 to 1,851 s each on 16 vCPUs (AMD EPYC, Intel Xeon).", "a search for a fragment's poses with the learned potential PET-MAD (101 atoms): 485 s on 16 vCPUs (AMD EPYC).", "a search for a step's saddles with the learned potential PET-MAD, 2 runs (101 to 111 atoms): 586 to 2,159 s each on 16 vCPUs (AMD EPYC).", "a search for a fragment's poses among spectators with the learned potential PET-MAD (111 atoms): 1,514 s on 16 vCPUs (AMD EPYC).", "rev-vdW-DF2 search for a saddle and its ends in our DFT code, with the learned potential PET-MAD choosing the steps (111 atoms): 8,070 s on 16 vCPUs (Intel Xeon).", "r²SCAN+rVV10 single point on a slab in our DFT code, with a search for lower electronic states, 2 runs (106 to 111 atoms): 259 to 275 s each on 16 vCPUs (AMD EPYC, Intel Xeon).", "optB88-vdW single point on a slab in our DFT code, with a search for lower electronic states, 2 runs (106 to 111 atoms): 95 to 198 s each on 16 vCPUs (AMD EPYC, Intel Xeon).", "RPBE single point on a slab in our DFT code, with a search for lower electronic states, 2 runs (106 to 111 atoms): 48 to 65 s each on 16 vCPUs (AMD EPYC).", "rev-vdW-DF2 force constants of an adsorbate by finite differences in our DFT code (111 atoms): 1,535 s on 16 vCPUs (Intel Xeon)."]}